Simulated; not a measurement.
{"formula": "CaMn2P2", "space_group": "P-3m1", "property": "band gap", "method": {"name": "HSE06, without phonons or spin–orbit coupling", "program": "dft", "known_error": "In our tests on 44 magnetic insulators of 3d metals, HSE06 missed the measured gap, mostly an edge of absorption, by 0.7 eV on average, and was usually too wide."}, "notes": ["Whether the gap is direct is judged in the zone of the magnetic cell, which is 4 times as large as the crystal's primitive cell and folds its bands.", "The remaining notes are on the crystal's structure and ground state.", "r²SCAN can choose the wrong magnetic order, or give one to a crystal that really has none."], "caution": "The crystal's structure or ground state is in some doubt; see the notes after the results.", "values": {"band_gap_eV": 1.54, "gap_type": "direct", "least_direct_gap_eV": 1.54}, "structure": {"cell": {"a": 4.049, "c": 6.835}, "sites": [["Ca", "1a", 0, 0, 0], ["Mn", "2d", "1/3", "2/3", 0.3738], ["P", "2d", "1/3", "2/3", 0.734]], "relaxed_in": "r²SCAN", "starting_structure": "a calculated one from the Materials Project"}, "ground_state": {"method": "r²SCAN", "program": "dft", "energy_above_hull_meV_per_atom": 0, "band_gap_eV": 0.91, "magnetic_order": "antiferromagnetic"}, "notes_on_the_results": {"notes": ["The remaining notes are on the crystal's structure and ground state.", "In its magnetic order, a distortion strains the crystal by up to 0.3% and shifts atoms by up to 0.03 Å, which is averaged out in the structure that is given."]}, "run_times": {"this_property": ["HSE06 single point with band energies (20 atoms, 3×3×3 k-mesh, bands at 4 k-points, spin-polarised): 7.0 min on 16 vCPUs (AMD EPYC)."]}}